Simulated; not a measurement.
{"formula": "Ba3Ga2Al3", "space_group": "Cmcm", "property": "relaxed structure and formation energy", "method": {"name": "r²SCAN", "program": "dft", "known_error": "On alloys and other crystals with few anions or none in our tests, it missed measured formation enthalpies by 0.05 eV per atom and volumes by 1.5% on average. Its competing phases and elements may have used any of our builds. Put on one zero, their energies agreed within 0.13 meV per atom in nine of ten, but about one magnetic run in fifty ended in another state."}, "notes": ["A learned potential took the relaxation's first steps, and DFT finished it. No distortion of lower symmetry was looked for, except any that an order of spins or orbitals brings, so the crystal may be unstable against one.", "The hull is built from a list of measured and predicted phases of these elements, in the same method. Most of those were relaxed by a learned potential and then loosely by DFT, which in a few left the potential's cell as it was.", "The states at the Fermi level are averaged over about 0.1 eV.", "A label such as Ba1 counts that element's sites, in the structure's order.", "The formation energy is relative to bcc Ba, α-Ga and fcc Al."], "structure": {"cell": {"a": 4.453, "b": 13.11, "c": 16.432}, "sites": [["Ba", "4c", 0, 0.1416, 0.25], ["Ba", "8f", 0, 0.442, 0.1003], ["Ga", "8f", 0, 0.2625, 0.6106], ["Al", "4c", 0, 0.8451, 0.25], ["Al", "8f", 0, 0.1799, 0.0362]], "relaxed_in": "r²SCAN", "before_relaxation": {"source": "a calculated one from the Alexandria database", "space_group": "Cmcm", "cell": {"a": 4.439, "b": 13.157, "c": 16.611}, "sites": [["Ba", "4c", 0, 0.1424, 0.25], ["Ba", "8f", 0, 0.4432, 0.1013], ["Ga", "8f", 0, 0.2614, 0.6112], ["Al", "4c", 0, 0.8492, 0.25], ["Al", "8f", 0, 0.1786, 0.0353]]}}, "values": {"formation_energy_eV_per_atom": -0.38, "energy_above_hull_meV_per_atom": 46, "cohesive_energy_eV_per_atom": 3.2, "band_gap_eV": 0.0, "states_at_fermi_level_per_eV_per_atom": 0.43, "unenhanced_sommerfeld_coefficient_mJ_per_K2_per_mol_of_atoms": 1.01, "density_g_per_cm3": 4.38, "volume_Å3_per_atom": 29.98, "magnetic_order": "none", "dimensions_of_bonding": 3, "is_polar": false, "nearest_neighbours_Å": {"Ga–Al": 2.64, "Ba–Ga": 3.43}, "neighbours": {"Ba1": "4 Ga at 3.43 Å, 5 Al (2 at 3.48, 2 at 3.55 and 1 at 3.89 Å) and 4 Ba at 4.23 Å", "Ba2": "4 Ga (2 at 3.49, 1 at 3.88 and 1 at 4.19 Å), 7 Al at 3.54 to 3.97 Å and 3 Ba (1 at 3.63 and 2 at 4.23 Å)", "Ga": "4 Al (1 at 2.64, 2 at 2.65 and 1 at 2.69 Å) and 5 Ba (2 at 3.43, 2 at 3.49 and 1 at 3.88 Å)", "Al1": "2 Ga at 2.69 Å (117° apart) and 7 Ba (2 at 3.48, 4 at 3.55 and 1 at 3.89 Å)", "Al2": "3 Ga (1 at 2.64 and 2 at 2.65 Å), 2 Al at 3.12 Å and 6 Ba at 3.54 to 3.97 Å"}, "lowest_mixture_of_other_formulas": [{"formula": "BaGaAl", "space_group": "P4/nmm", "share_of_atoms": 0.577, "formation_energy_eV_per_atom": -0.458, "structure_is_from": "Alexandria"}, {"formula": "Ba4Ga2Al3", "space_group": "P6_3/mmc", "share_of_atoms": 0.26, "formation_energy_eV_per_atom": -0.398, "structure_is_from": "our own calculations"}, {"formula": "Ba7Al10", "space_group": "R-3m", "share_of_atoms": 0.164, "formation_energy_eV_per_atom": -0.299, "structure_is_from": "the Materials Project"}], "energy_above_that_mixture_meV_per_atom": 37}, "notes_on_the_results": {"notes": ["The crystal lies 46 meV per atom above another structure of this formula, one from the Materials Project in space group P6_3/mmc. That structure has a formation energy of −0.426 eV per atom and 28.2 Å³ per atom, and is listed with 16 atoms in its primitive cell. On its own mesh of k-points, that structure's gap is zero in r²SCAN. The Materials Project or the COD lists a sample in that space group.", "No moments survive from a start with parallel spins."]}, "run_times": {"relaxation_and_ground_state": ["The learned potential PET-MAD, first guess at the structure, which DFT may not use (16 atoms): 11 s on 4 vCPUs (AMD EPYC).", "r²SCAN single point, 2 runs (16 atoms): 14 s (80 k-points, light settings) and 59 s (24 k-points, spin-polarised) on 4 vCPUs.", "r²SCAN single point, 2 runs (16 atoms): 9 s (192 k-points) and 9 s (80 k-points, spin-polarised, light settings) on 16 vCPUs (AMD EPYC).", "r²SCAN relaxation (16 atoms, 96 k-points, 6 steps): 15 s on 16 vCPUs (AMD EPYC).", "r²SCAN single point with band energies (16 atoms, 108 k-points, bands at 118 k-points): 73 s on 16 vCPUs (Intel Xeon).", "Together these used 34 vCPU-minutes."]}}